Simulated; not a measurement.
{"material": "amorphous Nb₀.₈Ba₀.₂O₂.₂ on monolayer WS₂", "family": "amorphous insulators on monolayer channels", "design": {"channel": "WS2", "host": "Nb", "guest": "Ba", "share": 0.2, "nitrogen": 0}, "what": "one periodic stack of amorphous Nb₀.₈Ba₀.₂O₂.₂ and monolayer WS₂, with two interfaces", "formula": "Ba7Nb28W12H8O81S24", "method": "A stack is periodic, with one perfect trigonal prismatic sheet of 12 formula units between the two faces of a film of the insulator. The film was melted and quenched alone by the learned potential PET-MAD, with every mass set to 25 u, and four hydrogens on each face, which extra anions balance (two H₂O in an oxide). Restraints kept it within 21 Å, the anions apart, and each hydrogen on an anion near its face. That potential, with D3's dispersion, laid the sheet on the film and set the stack's height. Then r²SCAN+rVV10 relaxed its atoms for up to about eight steps at Γ, and r²SCAN at one other k-point lined up the sheet and the film's middle by the potentials at their atoms. The insulator's edges are medians over 6 cells of the glass alone, which PET-MAD quenched and r²SCAN relaxed. They are from PBE0 with 1/ε∞ of exact exchange, in one snapshot of PET-MAD's zero-point and 300 K vibrations. The sheet is cut from the 2H crystal, as r²SCAN+rVV10 relaxes that. Its edges are the free sheet's in HSE06, each moved as spin–orbit coupling moves r²SCAN's. The code is our DFT code, but for the crystal, the spin–orbit shifts and the glass's ε∞, which are VASP's.", "check_against_measurements": {"summary": "This method failed its check, against 20 barriers for holes by photoemission on MoS₂ and WS₂ of one or more layers. A change of insulator was 1.31 eV off (root mean square), where 0.5 was allowed and predicting no change gives 1.28. The values were 1.0 eV off, and the worst, one each of TiO₂ and ZnO, 2.5 eV. Three changes of channel on silica were 0.95 eV off, against 0.57. Six conduction edges by internal photoemission were from 0.4 eV too low to 1.4 eV too high. These figures are from before hydrogen was tethered to the anions in the melt. The channel's gap, which the barrier for electrons subtracts, is unchecked, as are the density, the permittivity and the bonds.", "properties": {}}, "caveats": ["The barriers rest on the dipoles of the film's faces, which the potential and the assumed amount of hydrogen set, and the standard errors leave that out. The potential feels no long-range field, and nothing keeps a film unpolarised. So a stack's barriers are for the film's middle, between faces whose own can differ by 2 eV. An insulator that is grown on a sheet may meet it quite differently, and its screening of the sheet's gap isn't included.", "A stack has a gap if r²SCAN gives it over 0.3 eV at its one k-point. The others are averaged in, and the mean is unsound if they are the majority.", "By our own rule, a cell is partly crystallised if its cations' strongest Bragg peak is over half a perfect crystal's. Glassy ones have 0.15 to 0.4 of it, and some lie between.", "The hybrid's gaps of these glasses can miss those of real films by about 2 eV either way. Silica's is 9.9 eV against a measured 8.9 (Afanas'ev and Stesmans, 2000).", "The quick quench leaves defects in some films, such as molecules of water, or silicon with under four anions."], "this_stack": {"electron_barrier_ev": 0.516, "hole_barrier_ev": 2.836, "r2scan_gap_at_one_k_point_ev": 1.547}, "mean_of_all_stacks": {"electron_barrier_ev": 0.543, "hole_barrier_ev": 2.809, "percent_with_a_gap": 100.0}, "partly_crystallised": false, "strongest_bragg_peak_of_the_cations": 0.282, "closest_pair_across_without_hydrogen": {"atoms": "S–O", "angstrom": 2.73}, "hydrogens_on_no_anion": 0, "oxygens_with_two_or_more_hydrogens": 2, "quench_ps": 14.4, "structure_from_learned_potential": {"lattice_angstrom": [[10.97, 0.0, 0.0], [-5.485, 9.5, 0.0], [0.0, 0.0, 26.779]], "sites_fractional": [["W", 0.1781, 0.6731, 0.0512], ["S", 0.8451, 0.3395, 0.9917], ["S", 0.8453, 0.3409, 0.1086], ["W", 0.3463, 0.0081, 0.0517], ["S", 0.0134, 0.6759, 0.9928], ["S", 0.0107, 0.6727, 0.1093], ["W", 0.1784, 0.1745, 0.0513], ["S", 0.8467, 0.8417, 0.9939], ["S", 0.8434, 0.8389, 0.1092], ["W", 0.3446, 0.5074, 0.0508], ["S", 0.0117, 0.1721, 0.9925], ["S", 0.0118, 0.1751, 0.1092], ["W", 0.5117, 0.8407, 0.0512], ["S", 0.1784, 0.5077, 0.9923], ["S", 0.1776, 0.5064, 0.1092], ["W", 0.5124, 0.3408, 0.0502], ["S", 0.1797, 0.008, 0.9941], ["S", 0.179, 0.0084, 0.1098], ["W", 0.6783, 0.674, 0.0503], ["S", 0.3446, 0.3402, 0.9924], ["S", 0.3466, 0.3417, 0.1089], ["W", 0.8451, 0.0073, 0.0514], ["S", 0.5116, 0.6744, 0.9923], ["S", 0.5126, 0.6736, 0.1093], ["W", 0.6785, 0.1738, 0.0507], ["S", 0.3445, 0.8411, 0.9932], ["S", 0.3447, 0.8402, 0.1096], ["W", 0.846, 0.5069, 0.0499], ["S", 0.5108, 0.1728, 0.9925], ["S", 0.5131, 0.1762, 0.1093], ["W", 0.012, 0.8405, 0.0516], ["S", 0.679, 0.5081, 0.9914], ["S", 0.6797, 0.5079, 0.1074], ["W", 0.0117, 0.3403, 0.0504], ["S", 0.6788, 0.0063, 0.9927], ["S", 0.6786, 0.0079, 0.1094], ["O", 0.0784, 0.0846, 0.6906], ["O", 0.9843, 0.0282, 0.8339], ["O", 0.3785, 0.4107, 0.2426], ["Nb", 0.2841, 0.6776, 0.3179], ["O", 0.904, 0.3738, 0.3507], ["Nb", 0.3139, 0.9435, 0.7745], ["O", 0.6371, 0.8716, 0.5796], ["O", 0.4779, 0.412, 0.4119], ["O", 0.1632, 0.0338, 0.2921], ["O", 0.641, 0.9261, 0.7647], ["Nb", 0.4902, 0.2189, 0.4356], ["O", 0.136, 0.2738, 0.5301], ["O", 0.3641, 0.2398, 0.4912], ["O", 0.0388, 0.2966, 0.8548], ["O", 0.9784, 0.9904, 0.2032], ["O", 0.7312, 0.7839, 0.8906], ["Nb", 0.0469, 0.0518, 0.7654], ["Nb", 0.015, 0.6191, 0.808], ["Nb", 0.5495, 0.8963, 0.6301], ["O", 0.7129, 0.0285, 0.4008], ["O", 0.1564, 0.5424, 0.5748], ["O", 0.8835, 0.6782, 0.8321], ["O", 0.9106, 0.3478, 0.5246], ["Nb", 0.6694, 0.78, 0.7289], ["O", 0.0588, 0.4862, 0.7799], ["O", 0.2172, 0.4819, 0.435], ["Ba", 0.8067, 0.7889, 0.5485], ["Nb", 0.9045, 0.8427, 0.8654], ["Nb", 0.7636, 0.4211, 0.3355], ["O", 0.155, 0.1462, 0.4248], ["Nb", 0.0522, 0.7812, 0.3159], ["Nb", 0.836, 0.4621, 0.5081], ["O", 0.2335, 0.5589, 0.2596], ["O", 0.9549, 0.4929, 0.8669], ["Nb", 0.1975, 0.0886, 0.3586], ["O", 0.7349, 0.812, 0.4109], ["Ba", 0.5434, 0.5399, 0.8612], ["O", 0.1332, 0.6533, 0.366], ["O", 0.2069, 0.2362, 0.7807], ["O", 0.3119, 0.509, 0.8315], ["O", 0.5879, 0.0941, 0.627], ["O", 0.3768, 0.1271, 0.3715], ["O", 0.5575, 0.5239, 0.5507], ["O", 0.6939, 0.3597, 0.5733], ["O", 0.6475, 0.2931, 0.3872], ["Nb", 0.7823, 0.5334, 0.7054], ["Nb", 0.7173, 0.2842, 0.6372], ["Ba", 0.5934, 0.0582, 0.3146], ["Nb", 0.0544, 0.3569, 0.5717], ["O", 0.5858, 0.6405, 0.7714], ["O", 0.9715, 0.26, 0.4211], ["O", 0.6762, 0.3138, 0.2829], ["O", 0.9803, 0.0596, 0.3505], ["O", 0.3657, 0.8166, 0.6106], ["O", 0.1932, 0.774, 0.8172], ["Nb", 0.0474, 0.4641, 0.4003], ["O", 0.9273, 0.6185, 0.5435], ["O", 0.9348, 0.0224, 0.4775], ["O", 0.0678, 0.2291, 0.2614], ["Nb", 0.5104, 0.3448, 0.5479], ["O", 0.7436, 0.6721, 0.6853], ["O", 0.5527, 0.3053, 0.8564], ["Nb", 0.9583, 0.0221, 0.2718], ["Nb", 0.7693, 0.1152, 0.75], ["Nb", 0.2355, 0.3888, 0.2793], ["O", 0.4276, 0.5885, 0.3341], ["O", 0.8644, 0.8911, 0.7513], ["O", 0.8825, 0.4853, 0.6598], ["Nb", 0.559, 0.8388, 0.4209], ["Ba", 0.3512, 0.309, 0.6872], ["Nb", 0.3408, 0.4651, 0.3897], ["O", 0.6917, 0.428, 0.7672], ["O", 0.3894, 0.2507, 0.5967], ["O", 0.8798, 0.2577, 0.6178], ["O", 0.7775, 0.9783, 0.2738], ["Ba", 0.1778, 0.6105, 0.6762], ["O", 0.2197, 0.8007, 0.2873], ["O", 0.2692, 0.2989, 0.3416], ["O", 0.4603, 0.8067, 0.2723], ["O", 0.7368, 0.198, 0.8085], ["O", 0.4275, 0.8159, 0.3703], ["O", 0.6326, 0.3364, 0.4851], ["O", 0.3374, 0.8604, 0.7227], ["O", 0.7225, 0.2207, 0.7096], ["Ba", 0.6374, 0.6877, 0.2687], ["O", 0.9503, 0.0318, 0.5941], ["O", 0.9208, 0.594, 0.3043], ["O", 0.1356, 0.9727, 0.5231], ["O", 0.2647, 0.4714, 0.7263], ["O", 0.9597, 0.6411, 0.7418], ["O", 0.9638, 0.1907, 0.751], ["Nb", 0.9602, 0.1215, 0.6496], ["O", 0.917, 0.8256, 0.2873], ["O", 0.1814, 0.4658, 0.3443], ["O", 0.4909, 0.6332, 0.4298], ["O", 0.4413, 0.0508, 0.4574], ["O", 0.9533, 0.5142, 0.446], ["Nb", 0.1493, 0.1276, 0.4968], ["O", 0.466, 0.0169, 0.8267], ["O", 0.7635, 0.6035, 0.4654], ["Nb", 0.1828, 0.4029, 0.787], ["O", 0.4295, 0.1497, 0.7587], ["O", 0.1217, 0.3125, 0.6331], ["O", 0.5318, 0.7571, 0.6791], ["O", 0.0217, 0.8663, 0.9137], ["O", 0.7083, 0.567, 0.3536], ["O", 0.7724, 0.015, 0.6785], ["O", 0.6213, 0.3705, 0.6706], ["O", 0.0921, 0.8837, 0.3757], ["O", 0.1488, 0.9552, 0.7648], ["Nb", 0.6604, 0.611, 0.4156], ["Nb", 0.594, 0.25, 0.8004], ["O", 0.6399, 0.483, 0.2173], ["Nb", 0.9052, 0.0734, 0.4136], ["O", 0.5058, 0.8519, 0.4808], ["Ba", 0.2666, 0.8116, 0.525], ["H", 0.5368, 0.4284, 0.2191], ["H", 0.4201, 0.7957, 0.2395], ["H", 0.67, 0.4222, 0.2328], ["H", 0.0614, 0.9995, 0.1873], ["H", 0.9842, 0.1945, 0.8558], ["H", 0.9019, 0.5069, 0.8926], ["H", 0.5122, 0.9666, 0.8378], ["H", 0.981, 0.3389, 0.8629]]}, "structure_after_r2scan": {"lattice_angstrom": [[10.97, 0.0, 0.0], [-5.485, 9.5, 0.0], [0.0, 0.0, 26.779]], "sites_fractional": [["W", 0.1922, 0.6743, 0.0497], ["S", 0.859, 0.3402, 0.9905], ["S", 0.8596, 0.3421, 0.1077], ["W", 0.3598, 0.0083, 0.0507], ["S", 0.027, 0.6767, 0.9907], ["S", 0.0249, 0.6732, 0.1082], ["W", 0.1924, 0.1744, 0.05], ["S", 0.8587, 0.8406, 0.9921], ["S", 0.8566, 0.8387, 0.1082], ["W", 0.3584, 0.5076, 0.0497], ["S", 0.0255, 0.1731, 0.991], ["S", 0.0256, 0.1751, 0.1083], ["W", 0.5257, 0.8411, 0.0499], ["S", 0.1923, 0.508, 0.9908], ["S", 0.1917, 0.5072, 0.1082], ["W", 0.526, 0.3408, 0.0492], ["S", 0.1941, 0.0081, 0.9924], ["S", 0.1919, 0.0081, 0.1091], ["W", 0.6916, 0.6739, 0.0494], ["S", 0.3585, 0.3409, 0.9909], ["S", 0.36, 0.3416, 0.1081], ["W", 0.8587, 0.0072, 0.0501], ["S", 0.5248, 0.6743, 0.991], ["S", 0.5255, 0.6737, 0.1085], ["W", 0.6924, 0.1744, 0.0496], ["S", 0.3593, 0.8422, 0.9916], ["S", 0.3589, 0.8401, 0.1088], ["W", 0.8599, 0.5082, 0.0487], ["S", 0.5249, 0.173, 0.9911], ["S", 0.5273, 0.1762, 0.1087], ["W", 0.0255, 0.8411, 0.0501], ["S", 0.6922, 0.508, 0.9901], ["S", 0.6938, 0.5077, 0.1069], ["W", 0.0259, 0.341, 0.0493], ["S", 0.6924, 0.0073, 0.9912], ["S", 0.6923, 0.008, 0.1085], ["O", 0.0927, 0.0901, 0.6877], ["O", 0.9725, 0.0534, 0.8275], ["O", 0.3646, 0.4049, 0.2451], ["Nb", 0.2628, 0.6616, 0.3209], ["O", 0.8879, 0.3546, 0.3506], ["Nb", 0.3269, 0.9687, 0.7771], ["O", 0.6418, 0.881, 0.5734], ["O", 0.4598, 0.3967, 0.4167], ["O", 0.1382, 0.0014, 0.2982], ["O", 0.6412, 0.9224, 0.7606], ["Nb", 0.4798, 0.2054, 0.4386], ["O", 0.1356, 0.2759, 0.5319], ["O", 0.3494, 0.2215, 0.4945], ["O", 0.0492, 0.322, 0.846], ["O", 0.9577, 0.9689, 0.2088], ["O", 0.7375, 0.8027, 0.8862], ["Nb", 0.0555, 0.0731, 0.7621], ["Nb", 0.0251, 0.6448, 0.8042], ["Nb", 0.5624, 0.9093, 0.6256], ["O", 0.6938, 0.0136, 0.4051], ["O", 0.1592, 0.5502, 0.5768], ["O", 0.8964, 0.7031, 0.8306], ["O", 0.9144, 0.3544, 0.5255], ["Nb", 0.6804, 0.786, 0.7223], ["O", 0.0861, 0.522, 0.7755], ["O", 0.1961, 0.4648, 0.438], ["Ba", 0.8053, 0.7801, 0.559], ["Nb", 0.9113, 0.8708, 0.8607], ["Nb", 0.7515, 0.4105, 0.3382], ["O", 0.1382, 0.1316, 0.4291], ["Nb", 0.0356, 0.7743, 0.3212], ["Nb", 0.8282, 0.4587, 0.5106], ["O", 0.2062, 0.5405, 0.2639], ["O", 0.9526, 0.5004, 0.8578], ["Nb", 0.1795, 0.0763, 0.3634], ["O", 0.7159, 0.7991, 0.4179], ["Ba", 0.5692, 0.5557, 0.856], ["O", 0.1151, 0.6362, 0.3699], ["O", 0.2082, 0.2593, 0.777], ["O", 0.341, 0.5406, 0.8287], ["O", 0.5988, 0.1077, 0.6208], ["O", 0.3564, 0.1096, 0.3756], ["O", 0.5347, 0.5094, 0.5548], ["O", 0.6991, 0.3744, 0.5744], ["O", 0.631, 0.2768, 0.389], ["Nb", 0.7963, 0.5536, 0.703], ["Nb", 0.7208, 0.2924, 0.6385], ["Ba", 0.5721, 0.0452, 0.3172], ["Nb", 0.058, 0.3647, 0.5733], ["O", 0.6076, 0.6349, 0.7611], ["O", 0.9502, 0.2414, 0.4246], ["O", 0.6595, 0.3063, 0.2858], ["O", 0.9621, 0.0444, 0.355], ["O", 0.3755, 0.8315, 0.6103], ["O", 0.2029, 0.7958, 0.8175], ["Nb", 0.0251, 0.4436, 0.4025], ["O", 0.9382, 0.623, 0.5401], ["O", 0.9217, 0.0101, 0.4823], ["O", 0.0573, 0.2085, 0.266], ["Nb", 0.5002, 0.3349, 0.5493], ["O", 0.7662, 0.6941, 0.6751], ["O", 0.5915, 0.3264, 0.8549], ["Nb", 0.9345, 0.0024, 0.2767], ["Nb", 0.769, 0.1116, 0.7453], ["Nb", 0.2199, 0.3753, 0.2824], ["O", 0.4027, 0.5655, 0.335], ["O", 0.872, 0.9067, 0.7459], ["O", 0.8923, 0.494, 0.6612], ["Nb", 0.5392, 0.8255, 0.4243], ["Ba", 0.3632, 0.3248, 0.6869], ["Nb", 0.321, 0.4482, 0.3929], ["O", 0.7243, 0.4448, 0.7655], ["O", 0.3941, 0.2352, 0.6003], ["O", 0.8863, 0.271, 0.6194], ["O", 0.7563, 0.9664, 0.2782], ["Ba", 0.1949, 0.6363, 0.6771], ["O", 0.2012, 0.7866, 0.292], ["O", 0.2541, 0.2813, 0.3439], ["O", 0.4385, 0.7895, 0.2744], ["O", 0.7553, 0.2001, 0.8048], ["O", 0.4099, 0.7978, 0.3719], ["O", 0.6198, 0.3187, 0.4882], ["O", 0.3431, 0.8899, 0.7229], ["O", 0.7026, 0.2107, 0.7092], ["Ba", 0.6123, 0.6683, 0.2695], ["O", 0.9566, 0.0445, 0.5937], ["O", 0.9045, 0.5843, 0.3089], ["O", 0.1211, 0.965, 0.5303], ["O", 0.2881, 0.4981, 0.724], ["O", 0.9758, 0.6711, 0.7379], ["O", 0.9643, 0.198, 0.7356], ["Nb", 0.9691, 0.1309, 0.6508], ["O", 0.8883, 0.8082, 0.2951], ["O", 0.1605, 0.4448, 0.3483], ["O", 0.4702, 0.6182, 0.4289], ["O", 0.4323, 0.0351, 0.4581], ["O", 0.9158, 0.4905, 0.4421], ["Nb", 0.1334, 0.1174, 0.5021], ["O", 0.4878, 0.0331, 0.8247], ["O", 0.7396, 0.5885, 0.4734], ["Nb", 0.2065, 0.4384, 0.7854], ["O", 0.4423, 0.1759, 0.7623], ["O", 0.1278, 0.3196, 0.6338], ["O", 0.5415, 0.7641, 0.6734], ["O", 0.0282, 0.9051, 0.9097], ["O", 0.6934, 0.553, 0.3605], ["O", 0.7693, 0.0178, 0.6725], ["O", 0.6322, 0.3878, 0.671], ["O", 0.0728, 0.8682, 0.3821], ["O", 0.1593, 0.9835, 0.7734], ["Nb", 0.6422, 0.5966, 0.4213], ["Nb", 0.62, 0.2653, 0.798], ["O", 0.6223, 0.4661, 0.218], ["Nb", 0.8851, 0.0544, 0.4183], ["O", 0.4773, 0.827, 0.4837], ["Ba", 0.2514, 0.8086, 0.5278], ["H", 0.5198, 0.4087, 0.2189], ["H", 0.3986, 0.7825, 0.2416], ["H", 0.6548, 0.4077, 0.234], ["H", 0.0418, 0.9891, 0.1907], ["H", 0.9989, 0.2189, 0.8471], ["H", 0.8918, 0.5053, 0.8826], ["H", 0.5363, 0.9814, 0.8308], ["H", 0.9868, 0.3605, 0.8532]]}, "definitions": "The barrier for holes is the channel's valence edge less the insulator's, and that for electrons is the insulator's conduction edge less the channel's. By our own rule, the glass's valence edge passes over one filled level for every 20 anions, which in oxides usually puts it 0.2 to 0.7 eV under the highest, and with nitrogen can put it further. Its conduction edge passes over up to as many empty levels that are spread over fewer than ten atoms.", "run_times": ["r²SCAN and HSE06 on the channel in our DFT code, 2 runs (3 to 12 atoms): 22 to 28 s each on 16 vCPUs (AMD EPYC, Intel Xeon).", "melt, quench and vibrations of the glass with PET-MAD, 6 runs (96 atoms): 2,030 to 2,293 s each on 4 vCPUs (AMD EPYC).", "r²SCAN relaxation of the glass in our DFT code, 6 runs (96 atoms): 212 to 888 s each on 16 vCPUs (AMD EPYC, Intel Xeon).", "levels of the glass in our DFT code, once with HSE06 and twice with dielectric-dependent PBE0, 6 runs (96 atoms): 299 to 425 s each on 16 vCPUs (AMD EPYC).", "melt and quench of the film with PET-MAD, 16 runs (124 atoms): 1,020 to 2,087 s each on 4 vCPUs (AMD EPYC, Intel Xeon).", "relaxation of the sheet on the film with PET-MAD and D3, 16 runs (160 atoms): 394 to 878 s each on 4 vCPUs (AMD EPYC).", "r²SCAN+rVV10 relaxation of the stack in our DFT code, 16 runs (160 atoms): 66 to 257 s each on 16 vCPUs (AMD EPYC, Intel Xeon)."]}